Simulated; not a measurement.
{"formula": "Zr3PN6", "space_group": "Cmc2_1", "property": "plasma frequency and Fermi velocity", "method": {"name": "r²SCAN", "program": "The DFT code and BoltzTraP2 26.3.1", "known_error": "In our tests on 28 metals, its plasma frequencies missed the measured ones by 13% in the median and were mostly too high, most of all in the magnets Fe and FeSn, at 1.7 and 2.6 times the measured."}, "notes": ["BoltzTraP2 interpolated the bands from 396 irreducible k-points. The sums over the Fermi surface are at 300 K, without spin–orbit coupling. The plasma frequency is Drude's, unscreened. All electrons are taken to have one mean free path λ, which isn't calculated. Correlations that make electrons heavier are left out."], "caution": "Some of these results are doubtful; see the notes after them.", "values": {"plasma_frequency_eV": 2.44, "rms_fermi_velocity_1e5_m_per_s": 4.93, "resistivity_times_mean_free_path_1e-16_ohm_m2": 43.7, "lowest_plasma_frequency_eV": 0.52, "highest_plasma_frequency_eV": 4.17, "resistivity_times_mean_free_path_along_best_axis_1e-16_ohm_m2": 15.6, "resistivity_times_mean_free_path_along_worst_axis_1e-16_ohm_m2": 494}, "structure": {"cell": {"a": 8.681, "b": 10.865, "c": 4.92}, "sites": [["Zr", "4a", 0, 0.1071, 0], ["Zr", "8b", 0.1873, 0.392, 0.048], ["P", "4a", 0, 0.3039, 0.5939], ["N", "4a", 0, 0.2897, 0.2663], ["N", "4a", 0, 0.4457, 0.7194], ["N", "8b", 0.1504, 0.2399, 0.7408], ["N", "8b", 0.1601, 0.0111, 0.2861]], "relaxed_in": "r²SCAN", "starting_structure": "a calculated one from the Alexandria database"}, "ground_state": {"method": "r²SCAN", "program": "dft", "energy_above_hull_meV_per_atom": 72, "magnetic_order": "none"}, "notes_on_the_results": {"notes": ["The plasma frequency is 4.17 eV along c, 0.54 along b and 0.52 along a, with a root mean square of 2.44. On their own k-mesh, these sums have 0.11 states per eV and atom at the Fermi level.", "The resistivity times λ is 15.6 × 10⁻¹⁶ Ω m² along c, 408 along a and 494 along b, with a harmonic mean of 43.7.", "Its free electrons move almost only along one direction. Such a metal often opens a gap by a Peierls distortion, which needs a larger cell or less symmetry than the relaxation allows."]}, "run_times": {"this_property": ["r²SCAN single point with band energies, 5 runs (20 atoms, 192 k-points): from 18 s (bands at 64 k-points) to 51 s (bands at 320 k-points) on 16 vCPUs (AMD EPYC), summing to 3.0 min.", "BoltzTraP2, band interpolation and Boltzmann transport, 3 runs (20 atoms, 5 bands): from 2 s (64 irreducible k-points) to 3 s (396 irreducible k-points) on 4 vCPUs (AMD EPYC), summing to 8 s.", "Together these used 48 vCPU-minutes."]}}